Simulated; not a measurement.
{"formula": "Bi2GeO5", "space_group": "Cm", "property": "orbital make-up of the electronic states", "method": {"name": "r²SCAN, with Löwdin's projections of the states", "program": "our DFT code", "known_error": "In our tests on 61 crystals, our DFT code and VASP agreed within 0.05 eV on a centre and 1 point on a share nine times in ten, but another choice of orbitals often changes a share by 10 to 60% of itself, and typically moves a centre by 0.1 eV, or by 0.3 for an early metal's d and 0.7 for a metal's p."}, "notes": ["Our DFT code projects the states on free atoms' orbitals, made orthogonal by Löwdin's method, and our own script averages over energy, so counts and shares are approximate.", "A shell's centre is the mean energy of the middle 80% of its filled states, over all its element's atoms, and its marks are the means around their 10% and 90% points. Its count includes its share of the bonds, so a formally empty shell has one too.", "What a shell has below the lowest energy that is counted, as in the 2s bands of N, O and F, is left out, so its count can be short.", "Energies are from the valence-band top, and states are counted down to −12 eV, or −17 for Bi 6s and Ge 4s. A shell may have gaps between its marks, so its centre is a mean and needn't be a level. Weight in a distant band can pull a mark far out, and the centre too.", "The shares of the highest filled and the lowest empty state are means over any states that are degenerate with them. Those within 0.3 eV can differ, since a flatter band nearby can outweigh that state.", "The rest of the states lies in shells that aren't named, such as most elements' outer s, or in no orbital, as between the atoms.", "These states are calculated without spin–orbit coupling, which would split Bi 6p.", "The remaining notes are on the crystal's structure and ground state.", "With spin–orbit coupling a gap in r²SCAN is usually too narrow, so it needn't be nearer the real one than the gap without."], "structure": {"cell": {"a": 7.539, "b": 8.147, "c": 5.646, "beta": 131.39}, "sites": [["Bi", "4b", 0, 0.229, 0], ["Ge", "2a", 0.0919, 0, 0.614], ["O", "2a", 0.4076, 0, 0.8607], ["O", "2a", 0.9104, 0, 0.7181], ["O", "2a", 0.9328, 0, 0.2095], ["O", "4b", 0.1249, 0.233, 0.7007]], "relaxed_in": "r²SCAN", "starting_structure": "a calculated one from the Alexandria database"}, "values": {"filled_shells": {"Bi 6s": {"electrons_per_atom": 1.7, "centre_eV": -8.23, "lower_mark_eV": -9.8, "upper_mark_eV": -1.0}, "Bi 6p": {"electrons_per_atom": 1.4, "centre_eV": -3.24, "lower_mark_eV": -5.1, "upper_mark_eV": -1.1}, "Ge 4s": {"electrons_per_atom": 0.6, "centre_eV": -6.86, "lower_mark_eV": -9.3, "upper_mark_eV": -6.0}, "Ge 4p": {"electrons_per_atom": 0.9, "centre_eV": -4.11, "lower_mark_eV": -5.1, "upper_mark_eV": -2.2}, "O 2p": {"electrons_per_atom": 5.0, "centre_eV": -2.43, "lower_mark_eV": -5.7, "upper_mark_eV": -0.6}}, "shares_within_0.3_eV_of_the_valence_band_top_percent": {"O 2p": 78, "Bi 6s": 12, "Bi 6p": 7, "the rest": 2}, "shares_within_0.3_eV_of_the_conduction_band_bottom_percent": {"Bi 6p": 74, "O 2p": 10, "Bi 6s": 1, "the rest": 14}, "shares_of_the_highest_filled_state_percent": {"O 2p": 77, "Bi 6s": 13, "Bi 6p": 8, "the rest": 2}, "shares_of_the_lowest_empty_state_percent": {"Bi 6p": 75, "O 2p": 9, "Bi 6s": 1, "Ge 4p": 1, "the rest": 15}}, "ground_state": {"method": "r²SCAN", "program": "our DFT code", "energy_above_hull_meV_per_atom": 117, "magnetic_order": "none"}, "notes_on_the_results": {"notes": ["The remaining notes are on the crystal's structure and ground state.", "Another structure of this formula, one from the Materials Project in space group Cmc2_1, lies 109 meV per atom below the crystal.", "Without spin–orbit coupling, a wide gap in r²SCAN of an oxide of Bi is typically within about 10% of the measured edge of absorption."]}, "run_times": {"this_property": ["Our DFT code, r²SCAN single point with density of states (8 atoms, 6×6×6 k-mesh, 1,872-point k-mesh for the density of states): 28 s on 16 vCPUs (AMD EPYC)."]}}